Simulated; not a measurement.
{"formula": "Ca2ZnP2", "space_group": "Cmc2_1", "property": "phonon spectrum", "method": {"name": "harmonic phonons by finite displacements in r²SCAN", "program": "The DFT code for the forces and phonopy 4.13 for the interpolation, with our own scripts for the force constants and sums", "known_error": "In our tests of r²SCAN on insulators without moments, the highest optical frequency at Γ, without any longitudinal shift, was typically 1.3% from the measured one (91 crystals) and the entropy at 298 K 1.2% (62), with nine in ten within about 6 and 4%, but one soft polar mode was 30% too low."}, "notes": ["The force constants are from frozen waves at 6 distinct wavevectors, on a superlattice that is at least 8 Å across.", "The LO–TO splitting is from Born charges and ε∞ found by perturbation theory with r²SCAN.", "The optical frequencies at Γ are without the shift of the longitudinal modes.", "On a superlattice under 10 Å across the displacements may be off by 5% or more, since it has few of the long waves on which they rest.", "The sums over the modes are given whether or not the crystal survives to each temperature, and leave out anharmonicity and thermal expansion.", "An instability between the calculated wavevectors could be missed, as could a weak one to a uniform strain.", "The Debye temperature is that of a Debye spectrum with the same mean frequency, and can lie far from the usual one, which rests on the sound waves.", "The dispersion's lines are in the reciprocal axes of the conventional cell, and run from Γ up to the wave that doubles the primitive cell. A point with * is interpolated, which is least sure for the lowest branches, and can make a real mode imaginary. At ζ = 0 the longitudinal modes have their shift for that direction. On a superlattice under 10 Å across, a low mode with * can be off by half or more, as one was in our test of HfVGe.", "Wavevectors q are in the reciprocal axes of the conventional cell. After ≡ comes the shortest equivalent one.", "The remaining notes are on the crystal's structure and ground state.", "The gap in r²SCAN is typically 20 to 30% too narrow, by our tests."], "values": {"has_imaginary_modes": false, "highest_frequency_cm-1": 353, "optical_frequencies_at_gamma_cm-1": [98, 100, 115, 118, 140, 140, 142, 150, 159, 164, 167, 188, 200, 211, 229, 234, 238, 243, 253, 262, 264, 271, 282, 288, 288, 298, 302], "highest_longitudinal_frequency_at_gamma_cm-1": 353, "frequencies_at_zone_boundary_cm-1": {"q = (1, 0, 0) ≡ (0, 1, 0)": [56, 67, 82, 90, 97, 101, 123, 129, 129, 137, 150, 155, 171, 176, 187, 194, 206, 234, 242, 242, 253, 261, 265, 268, 273, 288, 289, 290, 309, 330], "q = (1, 0, 1/2) ≡ (0, 1, 1/2)": [56, 56, 92, 92, 100, 100, 123, 123, 133, 133, 167, 167, 176, 176, 186, 186, 204, 204, 236, 236, 251, 251, 275, 275, 289, 289, 295, 295, 316, 316], "q = (0, 0, 1/2)": [61, 61, 82, 82, 84, 84, 114, 114, 145, 145, 161, 161, 170, 170, 178, 178, 216, 216, 252, 252, 253, 253, 267, 267, 288, 288, 290, 290, 314, 314], "q = (1/2, 1/2, 1/2)": [79, 79, 93, 93, 115, 115, 136, 136, 158, 158, 173, 173, 187, 187, 205, 205, 223, 223, 231, 231, 256, 256, 263, 263, 282, 282, 296, 296, 319, 319], "q = (1/2, 1/2, 0)": [89, 100, 109, 118, 119, 121, 129, 133, 149, 164, 172, 177, 184, 186, 195, 198, 210, 217, 224, 230, 248, 250, 253, 280, 280, 283, 297, 299, 318, 326]}, "dispersion_cm-1": {"(ζ, 0, 0)": {"ζ = 0": [0, 0, 0, 98, 100, 115, 118, 139, 141, 142, 150, 159, 164, 167, 188, 200, 211, 229, 235, 238, 243, 253, 262, 271, 280, 283, 288, 298, 302, 353], "ζ = 1/2*": [89, 105, 110, 110, 119, 120, 129, 133, 153, 163, 174, 178, 184, 184, 192, 195, 214, 214, 227, 229, 248, 250, 253, 279, 281, 282, 297, 298, 319, 326], "ζ = 1": [56, 67, 82, 90, 97, 101, 123, 129, 129, 137, 150, 155, 171, 176, 187, 194, 206, 234, 242, 242, 253, 261, 265, 268, 273, 288, 289, 290, 309, 330]}, "(0, ζ, 0)": {"ζ = 0": [0, 0, 0, 100, 100, 115, 118, 139, 140, 142, 150, 159, 164, 167, 188, 200, 225, 235, 238, 243, 245, 262, 262, 264, 282, 288, 288, 293, 302, 329], "ζ = 1/2*": [35, 40, 58, 94, 102, 108, 121, 130, 134, 144, 149, 161, 168, 176, 188, 189, 217, 234, 238, 248, 249, 262, 263, 264, 279, 288, 289, 290, 306, 330], "ζ = 1": [56, 67, 82, 90, 97, 101, 123, 129, 129, 137, 150, 155, 171, 176, 187, 194, 206, 234, 242, 242, 253, 261, 265, 268, 273, 288, 289, 290, 309, 330]}, "(0, 0, ζ)": {"ζ = 0": [0, 0, 0, 98, 103, 115, 118, 139, 140, 142, 150, 161, 164, 167, 188, 200, 211, 229, 235, 240, 253, 261, 264, 271, 283, 288, 288, 298, 298, 325], "ζ = 1/4*": [36, 45, 53, 93, 97, 107, 107, 130, 142, 144, 147, 157, 165, 168, 181, 212, 213, 222, 241, 242, 246, 261, 264, 271, 287, 288, 288, 296, 304, 322], "ζ = 1/2": [61, 61, 82, 82, 84, 84, 114, 114, 145, 145, 161, 161, 170, 170, 178, 178, 216, 216, 252, 252, 253, 253, 267, 267, 288, 288, 290, 290, 314, 314]}}, "density_of_states": {"bin_width_cm-1": 20, "percent_of_modes": [0, 0, 1, 3, 8, 8, 7, 7, 10, 7, 7, 8, 8, 8, 11, 4, 2, 0]}, "mean_frequency_cm-1": 197, "mean_frequency_by_element_cm-1": {"Ca": 181, "Zn": 137, "P": 243}, "debye_temperature_of_the_mean_frequency_K": 378, "widest_gap_cm-1": 0, "zero_point_energy_meV_per_atom": 36.7, "vibrational_free_energy_meV_per_atom": {"50 K": 36, "100 K": 34, "200 K": 18, "298 K": -7, "600 K": -128, "1000 K": -348}, "vibrational_entropy_J_per_K_mol_atoms": {"50 K": 2.2, "100 K": 8.5, "200 K": 20.7, "298 K": 29.4, "600 K": 46.1, "1000 K": 58.7}, "isochoric_heat_capacity_J_per_K_mol_atoms": {"50 K": 5.1, "100 K": 13.6, "200 K": 20.8, "298 K": 22.9, "600 K": 24.4, "1000 K": 24.8}, "isochoric_specific_heat_at_298_K_J_per_g_K": 0.553, "mean_on_site_force_constant_N_per_m": {"Ca": 86, "Zn": 87, "P": 116}, "rms_displacement_along_one_axis_at_298_K_Å": {"Ca": 0.099, "Zn": 0.101, "P": 0.088}, "rms_displacement_along_one_axis_at_0_K_Å": {"Ca": 0.052, "Zn": 0.047, "P": 0.051}, "rms_displacement_by_axis_at_298_K_Å": {"Ca": {"a": 0.092, "b": 0.1, "c": 0.103}, "Zn": {"a": 0.085, "b": 0.104, "c": 0.111}, "P": {"a": 0.079, "b": 0.088, "c": 0.097}}}, "structure": {"cell": {"a": 4.064, "b": 15.467, "c": 6.993}, "sites": [["Ca", "4a", 0, 0.0326, 0], ["Ca", "4a", 0, 0.2041, 0.333], ["Zn", "4a", 0, 0.4054, 0.1513], ["P", "4a", 0, 0.1695, 0.7367], ["P", "4a", 0, 0.4379, 0.7944]], "relaxed_in": "r²SCAN", "starting_structure": "a calculated one, made by putting other elements into a structure from the Materials Project or the Crystallography Open Database and relaxing it with the learned potential PET-OMat"}, "ground_state": {"method": "r²SCAN", "program": "dft", "energy_above_hull_meV_per_atom": 0, "magnetic_order": "none"}, "notes_on_the_results": {"notes": ["The zone's boundary is listed only where a wave doubles the cell. The softest mode there has 51% of its kinetic energy on Zn, 26% on Ca and 23% on P, and moves the atoms mostly along c. Zn moves furthest.", "The spectrum has no gap wider than 6 cm⁻¹."]}, "run_times": {"this_property": ["r²SCAN single point, 21 runs (10 atoms, 128 k-points): 21 to 33 s each on 4 vCPUs (AMD EPYC), summing to 9.1 min.", "r²SCAN single point, 60 runs (20 atoms, 64 k-points): 12 to 19 s each on 16 vCPUs (AMD EPYC), summing to 16 min.", "r²SCAN DFPT permittivity and Born charges with their ground state (10 atoms, 80 k-points, further k-points of its own for the field's response): 36 s on 16 vCPUs (AMD EPYC).", "phonopy, phonon spectrum and thermal properties from given force constants (10 atoms): 2 s on 4 vCPUs (AMD EPYC).", "phonopy, phonon density of states from given force constants (10 atoms): 2 s on 4 vCPUs (AMD EPYC).", "phonopy, phonon dispersion from given force constants (10 atoms): 1 s on 4 vCPUs (AMD EPYC).", "Together these used 5.0 vCPU-hours."]}}